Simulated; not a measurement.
{"material": "amorphous B₀.₆Al₀.₄O₁.₅ on monolayer WSe₂", "family": "amorphous insulators on monolayer channels", "design": {"channel": "WSe2", "host": "B", "guest": "Al", "share": 0.4, "nitrogen": 0}, "what": "one periodic stack of amorphous B₀.₆Al₀.₄O₁.₅ and monolayer WSe₂, with two interfaces", "formula": "Al24W12B36H8O94Se24", "method": "A stack is periodic, with one perfect trigonal prismatic sheet of 12 formula units between the two faces of a film of the insulator. The film was melted and quenched alone by the learned potential PET-MAD, with every mass set to 25 u, and four hydrogens on each face, which extra anions balance (two H₂O in an oxide). Restraints kept it within 21 Å, the anions apart, and each hydrogen on an anion near its face. That potential, with D3's dispersion, laid the sheet on the film and set the stack's height. Then r²SCAN+rVV10 relaxed its atoms for up to about eight steps at Γ, and r²SCAN at one other k-point lined up the sheet and the film's middle by the potentials at their atoms. The insulator's edges are medians over 6 cells of the glass alone, which PET-MAD quenched and r²SCAN relaxed. They are from PBE0 with 1/ε∞ of exact exchange, in one snapshot of PET-MAD's zero-point and 300 K vibrations. The sheet is cut from the 2H crystal, as r²SCAN+rVV10 relaxes that. Its edges are the free sheet's in HSE06, each moved as spin–orbit coupling moves r²SCAN's. The code is our DFT code, but for the crystal, the spin–orbit shifts and the glass's ε∞, which are VASP's.", "check_against_measurements": {"summary": "This method failed its check, against 20 barriers for holes by photoemission on MoS₂ and WS₂ of one or more layers. A change of insulator was 1.31 eV off (root mean square), where 0.5 was allowed and predicting no change gives 1.28. The values were 1.0 eV off, and the worst, one each of TiO₂ and ZnO, 2.5 eV. Three changes of channel on silica were 0.95 eV off, against 0.57. Six conduction edges by internal photoemission were from 0.4 eV too low to 1.4 eV too high. These figures are from before hydrogen was tethered to the anions in the melt. The channel's gap, which the barrier for electrons subtracts, is unchecked, as are the density, the permittivity and the bonds.", "properties": {}}, "caveats": ["The barriers rest on the dipoles of the film's faces, which the potential and the assumed amount of hydrogen set, and the standard errors leave that out. The potential feels no long-range field, and nothing keeps a film unpolarised. So a stack's barriers are for the film's middle, between faces whose own can differ by 2 eV. An insulator that is grown on a sheet may meet it quite differently, and its screening of the sheet's gap isn't included.", "A stack has a gap if r²SCAN gives it over 0.3 eV at its one k-point. The others are averaged in, and the mean is unsound if they are the majority.", "By our own rule, a cell is partly crystallised if its cations' strongest Bragg peak is over half a perfect crystal's. Glassy ones have 0.15 to 0.4 of it, and some lie between.", "The hybrid's gaps of these glasses can miss those of real films by about 2 eV either way. Silica's is 9.9 eV against a measured 8.9 (Afanas'ev and Stesmans, 2000).", "The quick quench leaves defects in some films, such as molecules of water, or silicon with under four anions."], "this_stack": {"electron_barrier_ev": 2.332, "hole_barrier_ev": 4.725, "r2scan_gap_at_one_k_point_ev": 2.305}, "mean_of_all_stacks": {"electron_barrier_ev": 2.21, "hole_barrier_ev": 4.847, "percent_with_a_gap": 100.0}, "partly_crystallised": false, "strongest_bragg_peak_of_the_cations": 0.129, "closest_pair_across_without_hydrogen": {"atoms": "Se–O", "angstrom": 3.19}, "hydrogens_on_no_anion": 0, "oxygens_with_two_or_more_hydrogens": 2, "quench_ps": 15.0, "structure_from_learned_potential": {"lattice_angstrom": [[11.424, 0.0, 0.0], [-5.712, 9.894, 0.0], [0.0, 0.0, 26.085]], "sites_fractional": [["W", 0.1753, 0.6648, 0.0585], ["Se", 0.8417, 0.3312, 0.9941], ["Se", 0.8421, 0.332, 0.1219], ["W", 0.3417, 0.9971, 0.0584], ["Se", 0.0094, 0.6651, 0.9942], ["Se", 0.0081, 0.6648, 0.1219], ["W", 0.1747, 0.1643, 0.0578], ["Se", 0.8422, 0.8316, 0.9941], ["Se", 0.8421, 0.8315, 0.122], ["W", 0.3418, 0.4981, 0.0582], ["Se", 0.0083, 0.1644, 0.994], ["Se", 0.0087, 0.165, 0.1218], ["W", 0.509, 0.8314, 0.0589], ["Se", 0.1752, 0.4982, 0.9943], ["Se", 0.1748, 0.4978, 0.122], ["W", 0.509, 0.3321, 0.0579], ["Se", 0.1759, 0.9976, 0.9941], ["Se", 0.1751, 0.9982, 0.1218], ["W", 0.6755, 0.6649, 0.0581], ["Se", 0.3418, 0.3313, 0.9941], ["Se", 0.3417, 0.331, 0.1216], ["W", 0.842, 0.9982, 0.0581], ["Se", 0.5086, 0.6651, 0.9946], ["Se", 0.5087, 0.6643, 0.1225], ["W", 0.6761, 0.1648, 0.0582], ["Se", 0.3429, 0.8306, 0.9954], ["Se", 0.342, 0.8313, 0.1226], ["W", 0.8421, 0.4984, 0.0578], ["Se", 0.5087, 0.1642, 0.9949], ["Se", 0.509, 0.1653, 0.1214], ["W", 0.0086, 0.8314, 0.058], ["Se", 0.6756, 0.4985, 0.994], ["Se", 0.6754, 0.4984, 0.1217], ["W", 0.0082, 0.3311, 0.0579], ["Se", 0.6751, 0.9977, 0.9945], ["Se", 0.6761, 0.9988, 0.1223], ["O", 0.7275, 0.6646, 0.5883], ["B", 0.4385, 0.1266, 0.5299], ["O", 0.1509, 0.003, 0.4906], ["O", 0.869, 0.1074, 0.8609], ["O", 0.6796, 0.5913, 0.4342], ["O", 0.212, 0.1168, 0.3855], ["B", 0.2321, 0.6859, 0.3342], ["O", 0.9177, 0.6603, 0.618], ["O", 0.9457, 0.8648, 0.5907], ["O", 0.7092, 0.3347, 0.408], ["Al", 0.5628, 0.8515, 0.472], ["Al", 0.9248, 0.2578, 0.6275], ["Al", 0.1336, 0.1061, 0.4487], ["O", 0.3984, 0.6775, 0.7042], ["Al", 0.805, 0.4882, 0.6374], ["B", 0.9914, 0.1123, 0.8565], ["B", 0.78, 0.8693, 0.6906], ["O", 0.5408, 0.7142, 0.5154], ["B", 0.4476, 0.9835, 0.7658], ["O", 0.6813, 0.1335, 0.8709], ["B", 0.619, 0.2108, 0.8688], ["O", 0.5991, 0.7327, 0.3032], ["O", 0.7821, 0.2144, 0.3195], ["O", 0.1252, 0.62, 0.6056], ["O", 0.7481, 0.4455, 0.5125], ["O", 0.8755, 0.7195, 0.7686], ["O", 0.5637, 0.163, 0.5482], ["B", 0.4123, 0.6245, 0.6588], ["O", 0.2935, 0.9934, 0.3415], ["O", 0.2911, 0.4733, 0.5423], ["O", 0.8104, 0.1604, 0.5778], ["B", 0.8331, 0.4113, 0.8535], ["O", 0.3868, 0.5133, 0.4487], ["B", 0.114, 0.5576, 0.7547], ["O", 0.2724, 0.6019, 0.3527], ["Al", 0.3655, 0.6057, 0.5003], ["O", 0.0543, 0.3937, 0.58], ["O", 0.1086, 0.2316, 0.8617], ["B", 0.195, 0.9967, 0.366], ["Al", 0.8306, 0.0918, 0.5166], ["O", 0.3357, 0.8051, 0.3097], ["Al", 0.3497, 0.2849, 0.3597], ["Al", 0.1582, 0.4401, 0.3707], ["O", 0.2068, 0.8875, 0.6461], ["O", 0.5104, 0.4716, 0.5475], ["O", 0.2109, 0.076, 0.8257], ["Al", 0.4258, 0.9613, 0.3508], ["O", 0.5217, 0.703, 0.6258], ["O", 0.148, 0.4203, 0.4416], ["O", 0.5667, 0.8998, 0.6874], ["O", 0.4297, 0.2421, 0.5217], ["O", 0.5239, 0.5185, 0.2635], ["B", 0.5022, 0.2034, 0.2392], ["Al", 0.2047, 0.3959, 0.6017], ["O", 0.9871, 0.894, 0.2761], ["O", 0.3783, 0.1192, 0.6463], ["B", 0.9285, 0.9627, 0.5672], ["B", 0.3943, 0.2953, 0.7378], ["O", 0.2496, 0.353, 0.3834], ["O", 0.7352, 0.7391, 0.7046], ["O", 0.8526, 0.9693, 0.7255], ["O", 0.3071, 0.8828, 0.8868], ["B", 0.6084, 0.8587, 0.6325], ["O", 0.084, 0.6449, 0.7681], ["O", 0.4849, 0.2908, 0.3912], ["O", 0.3419, 0.997, 0.5239], ["O", 0.0851, 0.2907, 0.654], ["O", 0.9683, 0.0319, 0.4269], ["O", 0.8387, 0.945, 0.5317], ["B", 0.7591, 0.675, 0.7451], ["B", 0.3179, 0.8073, 0.4423], ["O", 0.37, 0.7539, 0.4785], ["B", 0.2005, 0.9366, 0.5178], ["O", 0.1244, 0.8189, 0.5415], ["O", 0.8358, 0.1544, 0.6905], ["O", 0.4003, 0.2187, 0.7758], ["O", 0.9049, 0.5443, 0.8464], ["O", 0.2217, 0.8627, 0.2378], ["O", 0.0173, 0.1897, 0.7481], ["O", 0.3622, 0.2926, 0.2937], ["Al", 0.0596, 0.7217, 0.3942], ["B", 0.2478, 0.0202, 0.645], ["O", 0.8933, 0.33, 0.8527], ["Al", 0.8163, 0.4457, 0.455], ["O", 0.5871, 0.7804, 0.4118], ["O", 0.6305, 0.1606, 0.6484], ["O", 0.5696, 0.0888, 0.7518], ["B", 0.9015, 0.0526, 0.3901], ["O", 0.9857, 0.9885, 0.8513], ["O", 0.5181, 0.3446, 0.7059], ["O", 0.8053, 0.6947, 0.3581], ["O", 0.4963, 0.5281, 0.3525], ["O", 0.5635, 0.1495, 0.3555], ["O", 0.1515, 0.0608, 0.6409], ["Al", 0.3432, 0.3405, 0.5302], ["B", 0.6438, 0.455, 0.7224], ["B", 0.1406, 0.1379, 0.6048], ["O", 0.0204, 0.0964, 0.5803], ["O", 0.4814, 0.0879, 0.2464], ["B", 0.9007, 0.2502, 0.3449], ["O", 0.1863, 0.7637, 0.4382], ["O", 0.6735, 0.0157, 0.4861], ["Al", 0.6346, 0.0891, 0.5856], ["B", 0.9081, 0.1065, 0.7218], ["Al", 0.6575, 0.0798, 0.6993], ["O", 0.0157, 0.3619, 0.3337], ["B", 0.8576, 0.7322, 0.5974], ["B", 0.2582, 0.3859, 0.4378], ["O", 0.8974, 0.1683, 0.3847], ["O", 0.9137, 0.4195, 0.6326], ["O", 0.8956, 0.614, 0.4215], ["Al", 0.5766, 0.6409, 0.5679], ["B", 0.8187, 0.1929, 0.8614], ["B", 0.3205, 0.096, 0.7979], ["O", 0.1429, 0.4703, 0.7403], ["Al", 0.1044, 0.7612, 0.6035], ["O", 0.4833, 0.154, 0.8742], ["O", 0.0741, 0.8385, 0.8396], ["O", 0.9728, 0.23, 0.4889], ["O", 0.3011, 0.3258, 0.7268], ["O", 0.6446, 0.5466, 0.7547], ["O", 0.745, 0.8969, 0.6435], ["O", 0.6948, 0.3479, 0.8621], ["B", 0.46, 0.8086, 0.7175], ["O", 0.5753, 0.9199, 0.595], ["B", 0.4661, 0.382, 0.2652], ["Al", 0.6011, 0.3785, 0.5444], ["O", 0.1068, 0.6682, 0.3398], ["O", 0.7551, 0.4643, 0.701], ["O", 0.3219, 0.4995, 0.6469], ["Al", 0.6462, 0.8545, 0.3498], ["O", 0.6409, 0.3829, 0.6111], ["O", 0.9513, 0.4192, 0.4586], ["Al", 0.9765, 0.685, 0.8077], ["B", 0.5394, 0.5962, 0.3071], ["Al", 0.5381, 0.2475, 0.6528], ["Al", 0.1516, 0.3269, 0.7172], ["O", 0.4198, 0.903, 0.4132], ["O", 0.4173, 0.8503, 0.7583], ["O", 0.2458, 0.2621, 0.5873], ["O", 0.5283, 0.3272, 0.2325], ["B", 0.036, 0.4897, 0.6038], ["B", 0.7888, 0.6343, 0.4044], ["B", 0.5881, 0.2681, 0.3873], ["B", 0.6606, 0.1207, 0.337], ["Al", 0.9185, 0.8532, 0.3365], ["O", 0.3433, 0.9918, 0.7874], ["B", 0.0128, 0.3487, 0.4665], ["O", 0.6018, 0.9811, 0.3356], ["O", 0.0657, 0.8799, 0.3736], ["O", 0.2434, 0.278, 0.4705], ["B", 0.0876, 0.9631, 0.8383], ["O", 0.8312, 0.947, 0.3532], ["Al", 0.5422, 0.6032, 0.4129], ["H", 0.9373, 0.899, 0.2473], ["H", 0.2994, 0.9527, 0.2333], ["H", 0.1493, 0.8749, 0.2516], ["H", 0.2878, 0.8283, 0.2813], ["H", 0.1842, 0.2195, 0.8527], ["H", 0.3396, 0.8305, 0.8694], ["H", 0.2255, 0.8651, 0.8677], ["H", 0.4328, 0.0562, 0.8803]]}, "structure_after_r2scan": {"lattice_angstrom": [[11.424, 0.0, 0.0], [-5.712, 9.894, 0.0], [0.0, 0.0, 26.085]], "sites_fractional": [["W", 0.1977, 0.6509, 0.0653], ["Se", 0.8641, 0.3172, 0.0009], ["Se", 0.8649, 0.3182, 0.1291], ["W", 0.3647, 0.9837, 0.0652], ["Se", 0.0316, 0.6513, 0.0009], ["Se", 0.0302, 0.6501, 0.1291], ["W", 0.1979, 0.1518, 0.0649], ["Se", 0.8644, 0.8175, 0.0013], ["Se", 0.8648, 0.8176, 0.1294], ["W", 0.3645, 0.4845, 0.0653], ["Se", 0.0307, 0.1507, 0.0009], ["Se", 0.0315, 0.1516, 0.1292], ["W", 0.5316, 0.8176, 0.0658], ["Se", 0.1979, 0.4845, 0.0011], ["Se", 0.1975, 0.4841, 0.1293], ["W", 0.5312, 0.3179, 0.0653], ["Se", 0.1981, 0.9844, 0.0011], ["Se", 0.1983, 0.9854, 0.1286], ["W", 0.6978, 0.6507, 0.0655], ["Se", 0.3648, 0.3181, 0.001], ["Se", 0.3643, 0.318, 0.1292], ["W", 0.8647, 0.9844, 0.0654], ["Se", 0.5314, 0.6514, 0.0015], ["Se", 0.5311, 0.6505, 0.1297], ["W", 0.6984, 0.1508, 0.0654], ["Se", 0.3656, 0.8171, 0.0017], ["Se", 0.3642, 0.8173, 0.1297], ["W", 0.8643, 0.4843, 0.0649], ["Se", 0.5317, 0.1508, 0.0015], ["Se", 0.5312, 0.1508, 0.1291], ["W", 0.0311, 0.8173, 0.0651], ["Se", 0.6974, 0.4844, 0.001], ["Se", 0.6981, 0.4842, 0.1293], ["W", 0.0311, 0.3177, 0.065], ["Se", 0.6978, 0.9839, 0.0014], ["Se", 0.6984, 0.9845, 0.1297], ["O", 0.731, 0.6726, 0.5813], ["B", 0.4253, 0.1313, 0.5286], ["O", 0.1296, 0.0365, 0.5029], ["O", 0.8696, 0.1199, 0.8548], ["O", 0.672, 0.5893, 0.439], ["O", 0.179, 0.1107, 0.3933], ["B", 0.2177, 0.6839, 0.3322], ["O", 0.9153, 0.6657, 0.6163], ["O", 0.9337, 0.8767, 0.6032], ["O", 0.6975, 0.3309, 0.413], ["Al", 0.5661, 0.859, 0.4647], ["Al", 0.9358, 0.2504, 0.62], ["Al", 0.0942, 0.1203, 0.4564], ["O", 0.3891, 0.6922, 0.6936], ["Al", 0.8021, 0.4886, 0.6318], ["B", 0.9924, 0.1252, 0.8519], ["B", 0.7836, 0.8793, 0.6854], ["O", 0.5446, 0.7277, 0.5102], ["B", 0.448, 0.9994, 0.7605], ["O", 0.6821, 0.1445, 0.87], ["B", 0.6166, 0.2185, 0.8674], ["O", 0.5969, 0.7264, 0.2972], ["O", 0.7794, 0.2102, 0.3244], ["O", 0.1153, 0.6169, 0.5919], ["O", 0.7497, 0.4455, 0.5164], ["O", 0.8906, 0.7338, 0.7584], ["O", 0.5492, 0.1528, 0.5419], ["B", 0.4206, 0.6385, 0.6522], ["O", 0.2812, 0.0171, 0.3464], ["O", 0.2929, 0.4932, 0.5398], ["O", 0.8095, 0.1723, 0.5692], ["B", 0.8258, 0.4193, 0.8467], ["O", 0.3829, 0.5277, 0.4447], ["B", 0.1273, 0.571, 0.7592], ["O", 0.2696, 0.6045, 0.3447], ["Al", 0.3672, 0.6225, 0.4967], ["O", 0.0523, 0.3887, 0.5733], ["O", 0.1086, 0.2456, 0.8577], ["B", 0.1726, 0.9964, 0.3718], ["Al", 0.8303, 0.0933, 0.5122], ["O", 0.3037, 0.8068, 0.3058], ["Al", 0.3285, 0.2559, 0.3637], ["Al", 0.1625, 0.4404, 0.3628], ["O", 0.2135, 0.8873, 0.6376], ["O", 0.5085, 0.4853, 0.543], ["O", 0.2189, 0.0886, 0.8299], ["Al", 0.4076, 0.9712, 0.3395], ["O", 0.5298, 0.7211, 0.6202], ["O", 0.1404, 0.42, 0.4352], ["O", 0.5689, 0.9126, 0.682], ["O", 0.4261, 0.2533, 0.5252], ["O", 0.5238, 0.5016, 0.2643], ["B", 0.4789, 0.1723, 0.2547], ["Al", 0.2099, 0.4172, 0.6007], ["O", 0.9555, 0.8643, 0.2747], ["O", 0.381, 0.1182, 0.6535], ["B", 0.9118, 0.9732, 0.5811], ["B", 0.3982, 0.3071, 0.7402], ["O", 0.2571, 0.3603, 0.3801], ["O", 0.7409, 0.7483, 0.697], ["O", 0.8563, 0.9764, 0.7209], ["O", 0.3087, 0.8881, 0.8897], ["B", 0.6104, 0.8741, 0.6278], ["O", 0.096, 0.6597, 0.7684], ["O", 0.4699, 0.277, 0.3956], ["O", 0.3174, 0.0066, 0.5224], ["O", 0.0978, 0.3301, 0.6557], ["O", 0.9349, 0.0005, 0.4285], ["O", 0.8444, 0.96, 0.5383], ["B", 0.7706, 0.6875, 0.7377], ["B", 0.3136, 0.817, 0.4364], ["O", 0.3765, 0.7715, 0.4724], ["B", 0.1761, 0.9558, 0.5205], ["O", 0.0972, 0.8303, 0.5388], ["O", 0.8405, 0.1608, 0.6846], ["O", 0.4072, 0.2408, 0.7812], ["O", 0.8944, 0.5521, 0.8383], ["O", 0.1572, 0.8282, 0.2407], ["O", 0.0182, 0.1964, 0.7443], ["O", 0.3507, 0.2828, 0.298], ["Al", 0.0483, 0.717, 0.3968], ["B", 0.2566, 0.0207, 0.6392], ["O", 0.8879, 0.3398, 0.8448], ["Al", 0.8128, 0.4343, 0.459], ["O", 0.5837, 0.7819, 0.4062], ["O", 0.635, 0.1741, 0.6441], ["O", 0.5736, 0.1011, 0.7472], ["B", 0.8873, 0.0346, 0.3885], ["O", 0.9881, 0.002, 0.8468], ["O", 0.5198, 0.3512, 0.7073], ["O", 0.7977, 0.6799, 0.3622], ["O", 0.5064, 0.5339, 0.3518], ["O", 0.5605, 0.1489, 0.358], ["O", 0.1662, 0.0646, 0.6265], ["Al", 0.3395, 0.3533, 0.5277], ["B", 0.6489, 0.4624, 0.7198], ["B", 0.136, 0.149, 0.6038], ["O", 0.9973, 0.1105, 0.6012], ["O", 0.4476, 0.0568, 0.2692], ["B", 0.9041, 0.2429, 0.343], ["O", 0.1799, 0.7687, 0.4394], ["O", 0.6866, 0.0218, 0.4748], ["Al", 0.6362, 0.1045, 0.5816], ["B", 0.9105, 0.1137, 0.7174], ["Al", 0.6631, 0.0934, 0.695], ["O", 0.0168, 0.3537, 0.3282], ["B", 0.8557, 0.7409, 0.5988], ["B", 0.262, 0.3964, 0.4338], ["O", 0.913, 0.1633, 0.381], ["O", 0.9074, 0.4192, 0.6228], ["O", 0.888, 0.6025, 0.4263], ["Al", 0.5811, 0.6553, 0.5628], ["B", 0.8176, 0.204, 0.8567], ["B", 0.3303, 0.1141, 0.802], ["O", 0.1599, 0.4836, 0.749], ["Al", 0.0986, 0.7606, 0.5971], ["O", 0.4808, 0.1591, 0.8738], ["O", 0.0735, 0.8493, 0.8369], ["O", 0.9949, 0.2136, 0.4827], ["O", 0.3036, 0.3345, 0.7268], ["O", 0.6568, 0.5611, 0.7499], ["O", 0.7477, 0.9126, 0.6391], ["O", 0.6885, 0.3546, 0.8575], ["B", 0.4527, 0.8232, 0.7085], ["O", 0.5788, 0.9355, 0.5899], ["B", 0.4592, 0.3654, 0.2701], ["Al", 0.5972, 0.3925, 0.5432], ["O", 0.0904, 0.6535, 0.3444], ["O", 0.7542, 0.4632, 0.6962], ["O", 0.3479, 0.5097, 0.6407], ["Al", 0.6338, 0.8497, 0.3429], ["O", 0.63, 0.3877, 0.6096], ["O", 0.93, 0.3808, 0.4645], ["Al", 0.9806, 0.6981, 0.8035], ["B", 0.5417, 0.5902, 0.3048], ["Al", 0.5379, 0.2551, 0.6539], ["Al", 0.1557, 0.3408, 0.7193], ["O", 0.4025, 0.9035, 0.4021], ["O", 0.4058, 0.8649, 0.7476], ["O", 0.2267, 0.2713, 0.5814], ["O", 0.518, 0.2963, 0.2425], ["B", 0.0257, 0.4847, 0.5936], ["B", 0.7806, 0.6237, 0.4094], ["B", 0.5776, 0.2605, 0.3913], ["B", 0.6547, 0.116, 0.3393], ["Al", 0.9002, 0.8363, 0.337], ["O", 0.3515, 0.0113, 0.7866], ["B", 0.0168, 0.3371, 0.4626], ["O", 0.5931, 0.9787, 0.3311], ["O", 0.0506, 0.8718, 0.3741], ["O", 0.2483, 0.2936, 0.4677], ["B", 0.0911, 0.9754, 0.8375], ["O", 0.8182, 0.9365, 0.3494], ["Al", 0.5429, 0.6073, 0.4114], ["H", 0.8995, 0.8598, 0.2464], ["H", 0.207, 0.9004, 0.2165], ["H", 0.0821, 0.8406, 0.2533], ["H", 0.244, 0.821, 0.2787], ["H", 0.1858, 0.2334, 0.8524], ["H", 0.343, 0.8352, 0.8738], ["H", 0.2303, 0.8712, 0.8689], ["H", 0.4337, 0.0626, 0.8825]]}, "definitions": "The barrier for holes is the channel's valence edge less the insulator's, and that for electrons is the insulator's conduction edge less the channel's. By our own rule, the glass's valence edge passes over one filled level for every 20 anions, which in oxides usually puts it 0.2 to 0.7 eV under the highest, and with nitrogen can put it further. Its conduction edge passes over up to as many empty levels that are spread over fewer than ten atoms.", "run_times": ["r²SCAN and HSE06 on the channel in our DFT code, 2 runs (3 to 12 atoms): 24 to 45 s each on 16 vCPUs (AMD EPYC, Intel Xeon).", "melt, quench and vibrations of the glass with PET-MAD, 6 runs (125 atoms): 2,730 to 4,845 s each on 4 vCPUs (AMD EPYC).", "r²SCAN relaxation of the glass in our DFT code, 6 runs (125 atoms): 120 to 436 s each on 16 vCPUs (AMD EPYC, Intel Xeon).", "levels of the glass in our DFT code, once with HSE06 and twice with dielectric-dependent PBE0, 6 runs (125 atoms): 251 to 324 s each on 16 vCPUs (AMD EPYC, Intel Xeon).", "melt and quench of the film with PET-MAD, 16 runs (162 atoms): 988 to 3,281 s each on 4 vCPUs (AMD EPYC, Intel Xeon).", "relaxation of the sheet on the film with PET-MAD and D3, 16 runs (198 atoms): 589 to 755 s each on 4 vCPUs (AMD EPYC).", "r²SCAN+rVV10 relaxation of the stack in our DFT code, 16 runs (198 atoms): 75 to 157 s each on 16 vCPUs (AMD EPYC, Intel Xeon)."]}